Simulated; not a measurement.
{"formula": "AlOCl", "space_group": "Pmmn", "property": "relaxed structure and ground state", "method": {"name": "PBEsol", "program": "VASP 6.6.1", "in_general": "The crystal is relaxed with density functional theory in VASP, a plane-wave PAW code, using PBEsol, a GGA functional, with spin. DFT starts from a learned potential's guess (PET-MAD or PET-OMat) where that lies near the starting structure, and from the starting structure too where the guess goes far. A few collinear magnetic orders are tried wherever a moment survives, and the relaxation keeps the starting symmetry unless such an order lowers it. All this is at 0 K, for perfectly ordered crystals, without zero-point energy, spin–orbit coupling, a Hubbard U or long-range dispersion forces. VASP gives the energies, forces and stresses, and our own optimiser moves the atoms and the cell, with the stress corrected for the finite cutoff."}, "values": {"volume_Å3_per_atom": 15.93, "density_g_per_cm3": 2.72, "formation_energy_eV_per_atom": -2.439, "band_gap_eV": 5.68, "least_direct_gap_eV": 5.9, "magnetic_order": "none"}, "structure": {"origin_choice": 2, "cell": {"a": 3.138, "b": 3.64, "c": 8.369}, "sites": [["Al", "2a", 0.25, 0.25, 0.0983], ["O", "2b", 0.25, 0.75, 0.0464], ["Cl", "2b", 0.25, 0.75, 0.7012]], "relaxed_in": "PBEsol", "starting_structure": "a calculated one from the Materials Project", "before_relaxation": {"space_group": "Pmmn", "origin_choice": 2, "cell": {"a": 3.141, "b": 3.619, "c": 7.926}, "sites": [["Al", "2a", 0.25, 0.25, 0.1036], ["O", "2b", 0.25, 0.75, 0.0486], ["Cl", "2b", 0.25, 0.75, 0.6856]]}}, "notes_on_the_results": {"notes": ["Relaxed AlOCl: space group Pmmn, 6 atoms in the primitive cell, 15.93 Å³ per atom, 2.72 g/cm³", "Neighbours: Al has 4 O (2 at 1.87 and 2 at 1.98 Å) and 2 Cl at 2.30 Å [AlO₄Cl₂ octahedron, angles 82 to 105°]. O has 4 Al (2 at 1.87 and 2 at 1.98 Å). Cl has 2 Al at 2.30 Å (86° apart). The shortest Al–Al distance is 2.91 Å.", "The strongest bonds, judged by their lengths, form layers, and the shortest contact between those is Cl–Cl at 4.14 Å.", "Formation energy: −2.439 eV per atom, from fcc Al (space group Fm-3m), O₂ molecules and Cl₂ molecules.", "Magnetism: no moments survive from a start with parallel spins.", "Band gap (PBEsol): 5.68 eV, indirect, from a point near k = (0.48, 0, 0.21) to Γ. The least direct gap is 5.90 eV, at Γ. Here k is in the reciprocal axes of the conventional cell."]}, "run_times": {"this_calculation": ["VASP, PBEsol single point (6 atoms, 60 k-points, spin-polarised, light settings): 11 s on 16 vCPUs (Intel Xeon).", "The learned potential PET-OMat, finite-difference Hessian to precondition DFT's relaxation, 2 runs (6 atoms): 8 to 9 s each on 4 vCPUs.", "VASP, PBEsol relaxation, 2 runs (6 atoms): 31 s (192 k-points, 3 steps) and 58 s (60 k-points, 8 steps) on 16 vCPUs (AMD EPYC).", "VASP, PBEsol single point with band energies (6 atoms, 100 k-points, bands at 166 k-points): 28 s on 16 vCPUs (AMD EPYC).", "Together these used 35 vCPU-minutes."]}}